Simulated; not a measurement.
{"title": "Diffusion of Fe through Hf, as an interstitial", "series": ["Fe in elemental metals, between the sites", "Guests in Hf, between the sites"], "method": "Plane-wave PAW DFT in our DFT code, in a neutral periodic cell of the ideal crystal, of fixed size, at 0 K, with no zero-point energy or spin–orbit coupling. The learned potential PET-MAD-S 1.6 proposed starting structures, and gives none of the values. r²SCAN relaxed them with quicker settings: a 2×2×2 k-mesh, a smearing of 0.2 eV, coarser grids, larger cores for a host's late metals, and plane waves that fade out around 390 eV. r²SCAN's energies are single points at those structures, on a 5×5×5 mesh (interpolated from a coarser one) with that cutoff at 510 eV and a search for lower electronic and magnetic states, and are extrapolated from a smearing of 0.1 eV to none. PBEsol, RPBE and optB86b-vdW gave single points on the coarse mesh, with spin only where r²SCAN has moments and with those structures stretched to each one's own lattice, and take r²SCAN's correction for the mesh.", "search": "The potential found 6 forms and tried 49 paths between them. r²SCAN then made 26 relaxations, screened the saddles that could matter by single points, and made 29 climbing-image elastic bands, from bent starts. No saddle's vibrations were calculated. The search lets the guest push out a host atom that stays near, but adds no other defect to the ideal crystal. This is diffusion through the perfect lattice, while in a real film grain boundaries are often much faster.", "definitions": "The migration barrier is the highest saddle of the lowest path found on which the guest can travel without end, over the defect's lowest form. The highest saddle over the guest's own element is the solution energy plus the barrier. The guest comes from body-centred cubic Fe, whose atoms' moments, in μB, are 2.6 in r²SCAN, 2.1 in PBEsol, 2.2 in RPBE and 2.1 in optB86b-vdW. A relaxation volume is by how much the defect would swell the crystal at a fixed shape (which the bulk modulus also assumes), and directions are on the conventional cell's three axes.", "known_errors": "Against measurements, the main method's activation energies, by the lower of both routes, were 24% off on average (0.28 eV, and at worst 56% too low, for Ni in Zr) for 5 fast diffusers in Ti and Zr. Differences between guests in one host were off by 0.26 eV, which is 26% of their mean size, and 6 of the 6 over 0.3 eV had the right sign. That misses our mark for the values. The barrier wasn't checked apart from the other terms. In tests, a final mesh 1.6 times as dense moved 9 barriers by 0.01 eV on average (0.4% of their size, and 0.03 eV at most), and 21 vacancies' formation energies by 0.03 eV on average (1.4% of their size, and 0.13 eV at most). Cells of twice the size moved 14 barriers by 0.09 eV on average (3.0% of their size, and 0.39 eV at most), and 12 vacancies' formation energies by 0.07 eV on average (2.3% of their size, and 0.29 eV at most). VASP in our DFT code's place moved 7 barriers by 0.01 eV on average (0.3% of their size, and 0.02 eV at most), and 4 vacancies' formation energies by 0.01 eV on average (0.3% of their size, and 0.02 eV at most). The search can miss a lower path or form. Of 53 routes that a test searched again, twice as hard and with other potentials, 4 ended with a saddle or a resting form over 0.1 eV lower, and 2 with one that much higher, by up to 23% of the barrier. ", "host": {"name": "Hf", "structure": "hexagonal close-packed", "space_group": "P6_3/mmc (194)", "r²SCAN lattice constants, Å": [3.199, 3.199, 5.047], "r²SCAN bulk modulus, GPa": 110, "supercell": "96 sites, at least 12.79 Å from their images"}, "values": {"migration barrier, eV": {"r²SCAN": 0.12, "PBEsol": 0.16, "RPBE": 0.19, "optB86b-vdW": 0.19}, "solution energy, eV": {"r²SCAN": 2.09, "PBEsol": 1.43, "RPBE": 1.56, "optB86b-vdW": 1.42}, "highest saddle over the guest's own element, eV": {"r²SCAN": 2.21, "PBEsol": 1.59, "RPBE": 1.74, "optB86b-vdW": 1.61}, "highest saddle over the guest on a host's site, eV": {"r²SCAN": 1.22, "PBEsol": 0.49, "RPBE": 0.8, "optB86b-vdW": 0.59}, "directions": "That barrier is for travel along [0 0 1] or any equivalent.", "migration barrier in all three dimensions, eV": {"r²SCAN": 0.39, "PBEsol": 0.37, "RPBE": 0.39, "optB86b-vdW": 0.38}, "agreement": "r²SCAN, PBEsol, RPBE and optB86b-vdW put the migration barrier from 0.12 to 0.19 eV, a spread of 58% of r²SCAN's value."}, "rates": {"about": "Each is log₁₀ of a rate in s⁻¹, as ν exp(−E/kT) with that functional's energy. ν is 3.1 THz, the frequency in a sine-shaped well of the limiting hop's r²SCAN height, length and mass. That leaves out the entropy and the number of equivalent hops, which can add two or more decades, and an error of 0.1 eV is 0.75 decades at 400 °C. Where the barrier is under a few kT, this law doesn't hold.", "one interstitial's passages over the highest saddle": {"100 °C": {"r²SCAN": 10.8, "PBEsol": 10.3, "RPBE": 10.0, "optB86b-vdW": 10.0}, "400 °C": {"r²SCAN": 11.6, "PBEsol": 11.3, "RPBE": 11.1, "optB86b-vdW": 11.1}, "800 °C": {"r²SCAN": 11.9, "PBEsol": 11.7, "RPBE": 11.6, "optB86b-vdW": 11.6}}}, "the lowest form, in r²SCAN": {"form": "The guest lies off the sites, 1.87 Å from the nearest.", "guest's nearest atoms' distances, Å": {"Hf": [2.38, 2.42, 2.42, 2.42, 2.42, 2.59]}, "guest's moment, μB": 0.0, "relaxation volume, Å³": 14.7, "atoms around the guest (x y z from it, Å)": "Hf -1.69 -0.96 -1.37; Hf 1.98 -0.80 -1.14; Hf 0.30 -1.72 1.67; Hf 0.28 2.12 -1.14; Hf -1.34 1.13 1.67; Hf 1.81 1.05 1.53; Hf -2.85 -1.64 1.40; Hf 0.21 -3.46 -0.95"}, "the highest saddle, in r²SCAN": {"on a hop in which": "the guest moves 1.13 Å", "guest's nearest atoms' distances, Å": {"Hf": [2.19, 2.29, 2.37, 2.67, 2.76]}, "guest's moment, μB": 0.0, "relaxation volume, Å³": 13.7, "atoms around the guest (x y z from it, Å)": "Hf 1.73 -1.22 -0.56; Hf -0.45 2.22 -0.39; Hf -2.16 -0.88 -0.41; Hf 1.28 0.96 2.14; Hf -0.28 -1.75 2.11; Hf -1.88 0.98 2.14; Hf 1.25 0.97 -2.80; Hf -0.33 -1.80 -2.83; Hf 2.85 1.86 -0.33"}, "path": {"about": "Energies here are r²SCAN's with the quicker settings, over form A, which is the lowest with the final ones. These hops can be repeated without end, and each round advances the guest by 2.52 Å along [0 0 1] on average.", "forms": {"A": {"energy, eV": 0.0, "form": "The guest lies off the sites, 1.87 Å from the nearest."}, "B": {"energy, eV": 0.14, "form": "The guest lies off the sites, 1.54 Å from the nearest."}}, "hops": [{"from": "A", "to": "B", "in which": "the guest moves 1.13 Å", "top, eV": 0.15}, {"from": "B", "to": "A", "in which": "the guest moves 1.13 Å", "top, eV": 0.15}, {"from": "A", "to": "A", "in which": "the guest moves 0.55 Å", "top, eV": 0.04}]}, "run_times": ["r²SCAN relaxation of the perfect supercell, in our DFT code (96 atoms): 105 s on 16 vCPUs (AMD EPYC).", "r²SCAN single points at the full cutoff, on the fine mesh with a search for lower electronic states, and on the coarse mesh, in our DFT code (96 atoms): 1,486 s on 32 vCPUs (AMD EPYC).", "single points in PBEsol, RPBE, optB86b-vdW, in our DFT code (96 atoms): 652 s on 8 vCPUs (AMD EPYC).", "relaxations of a reference crystal or molecule in each functional, in our DFT code, 4 runs (2 atoms): 9 to 22 s each on 8 vCPUs (AMD EPYC).", "a search for forms and paths with the learned potential PET-MAD-S 1.6, which only proposes structures (97 atoms): 504 s on 8 vCPUs (AMD EPYC).", "a stretch of the search for the lowest path, which is many r²SCAN relaxations and elastic bands, in our DFT code (97 atoms): 2,229 s on one H100.", "r²SCAN single points at the full cutoff, on the fine mesh with a search for lower electronic states, and on the coarse mesh, in our DFT code, 6 runs (97 atoms): 71 to 138 s each on one H100.", "single points in PBEsol, RPBE, optB86b-vdW, in our DFT code (97 atoms): 115 s on one H100."]}